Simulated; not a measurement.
{"series": "Exchange of hydroxide, oxide or water for H₃PO₄, to give Mo(VI) with 2 × phosphate, at a net charge of q", "what_changes": "the net charge q, by protons", "about": "These values are gathered from the members' own records, and the series may have further members that aren't given here. A pair of members is compared in the methods that have both. The methods disagree on it if two put it in opposite orders, each by more than any stated margin, and it's otherwise too close to tell if one is within that margin. Signs are counted likewise. A percentage is null where the mean size is within the margin. Agreement between methods doesn't show that they're right.", "quantities": [{"quantity": "log₁₀ K of exchange, with 12 outer waters", "methods_and_checks": ["Single points in def2-TZVPD and SMD water, with any CCSD(T) in a local approximation (DLPNO) and near its basis limit, on B3LYP-D4's structures and vibrations of the lowest forms that a learned potential proposed, at 25 °C. Any CCSD(T) has ωB97M-V's outer waters. All methods share their arrangements, which scatter by about 6 kJ/mol a solute, so small differences between members may be chance. We found too few measured constants of this sort to check it. As a rough guide, this is the check of our binding constants. Against 553 binding constants that were measured, or follow from measured constants, ωB97M-V's values with 12 outer waters were 2.5 powers of ten off on average (50% of their mean size), with a mean error of +1.8.", {"for": ["q = −1", "q = −2"], "about": "The local approximation can err more for a metal's oxo ions than for other species. On seven such reactions it was within 0.04 eV of canonical CCSD(T) for four, and off by 1.0, 2.2 and 2.3 powers of ten for the rest, the last being for HMnO₄'s pKa with no outer waters, which it puts at −2.0 against the canonical −4.3 (about 50% off)."}], "members": [{"member": "q = 0", "note": "[MoO₂(H₂PO₄)(OH)(H₂O)₂] + H₃PO₄ ⇌ [MoO₂(H₂PO₄)₂(H₂O)₂] + H₂O.", "ωB97M-V": -0.7, "PBE0-D3(BJ)": -1.8, "r²SCAN-D4": -3.2}, {"member": "q = −1", "note": "[MoO₂(HPO₄)(OH)(H₂O)₂]⁻ + H₃PO₄ ⇌ [MoO₂(H₂PO₄)₂(OH)(H₂O)]⁻ + H₂O.", "ωB97M-V": 0.0, "PBE0-D3(BJ)": -2.1, "r²SCAN-D4": -3.4, "CCSD(T)": 1.3}, {"member": "q = −2", "note": "[MoO₃(HPO₄)]²⁻ + H₃PO₄ + H₂O ⇌ [MoO₂(HPO₄)(H₂PO₄)(OH)(H₂O)]²⁻.", "ωB97M-V": 2.0, "PBE0-D3(BJ)": -3.2, "r²SCAN-D4": -1.9, "CCSD(T)": 1.8}], "agreement": {"margin": 0.5, "all methods": {"on_each_member's_sign": {"agree": 1, "disagree": 2}, "on_each_pair's_order": {"agree": 0, "disagree": 2, "too_close_to_tell": 1}}, "PBE0-D3(BJ) against ωB97M-V": {"on_each_member's_sign": {"agree": 1, "disagree": 1, "too_close_to_tell": 1}, "on_each_pair's_order": {"agree": 0, "disagree": 2, "too_close_to_tell": 1}, "mean_difference": -2.8, "mean_absolute_difference_as_percent_of_the_mean_size": 311.1, "mean_absolute_difference_in_changes_between_members_as_percent_of_their_mean_size": 151.9}, "r²SCAN-D4 against ωB97M-V": {"on_each_member's_sign": {"agree": 1, "disagree": 1, "too_close_to_tell": 1}, "on_each_pair's_order": {"agree": 2, "disagree": 0, "too_close_to_tell": 1}, "mean_difference": -3.27, "mean_absolute_difference_as_percent_of_the_mean_size": 363.0, "mean_absolute_difference_in_changes_between_members_as_percent_of_their_mean_size": 51.9}, "CCSD(T) against ωB97M-V": {"on_each_member's_sign": {"agree": 1, "disagree": 0, "too_close_to_tell": 1}, "on_each_pair's_order": {"agree": 0, "disagree": 0, "too_close_to_tell": 1}, "mean_difference": 0.55, "mean_absolute_difference_as_percent_of_the_mean_size": 75.0, "mean_absolute_difference_in_changes_between_members_as_percent_of_their_mean_size": 75.0}}}, {"quantity": "log₁₀ K of exchange, with no outer waters", "methods_and_checks": ["Single points in def2-TZVPD and SMD water, with any CCSD(T) in a local approximation (DLPNO) and near its basis limit, on B3LYP-D4's structures and vibrations of the lowest forms that a learned potential proposed, at 25 °C. Each species' form was chosen by ωB97M-V, allowing for outer waters, and so needn't be its lowest without them, or in another method. We found too few measured constants of this sort to check it. As a rough guide, this is the check of our binding constants. Against 553 binding constants that were measured, or follow from measured constants, ωB97M-V's values with no outer waters were 9.3 powers of ten off on average (185% of their mean size), with a mean error of +9.3.", {"for": ["q = −1", "q = −2"], "about": "The local approximation can err more for a metal's oxo ions than for other species. On seven such reactions it was within 0.04 eV of canonical CCSD(T) for four, and off by 1.0, 2.2 and 2.3 powers of ten for the rest, the last being for HMnO₄'s pKa with no outer waters, which it puts at −2.0 against the canonical −4.3 (about 50% off)."}], "members": [{"member": "q = 0", "note": "[MoO₂(H₂PO₄)(OH)(H₂O)₂] + H₃PO₄ ⇌ [MoO₂(H₂PO₄)₂(H₂O)₂] + H₂O.", "ωB97M-V": 1.6, "PBE0-D3(BJ)": 1.9, "r²SCAN-D4": 1.3, "LC-ωPBE-D3(BJ)": 2.4}, {"member": "q = −1", "note": "[MoO₂(HPO₄)(OH)(H₂O)₂]⁻ + H₃PO₄ ⇌ [MoO₂(H₂PO₄)₂(OH)(H₂O)]⁻ + H₂O.", "ωB97M-V": 5.7, "PBE0-D3(BJ)": 5.4, "r²SCAN-D4": 4.5, "LC-ωPBE-D3(BJ)": 6.5, "CCSD(T)": 6.9}, {"member": "q = −2", "note": "[MoO₃(HPO₄)]²⁻ + H₃PO₄ + H₂O ⇌ [MoO₂(HPO₄)(H₂PO₄)(OH)(H₂O)]²⁻.", "ωB97M-V": 3.8, "PBE0-D3(BJ)": 3.3, "r²SCAN-D4": 5.4, "LC-ωPBE-D3(BJ)": 4.0, "CCSD(T)": 3.6}], "agreement": {"margin": 0.5, "all methods": {"on_each_member's_sign": {"agree": 3, "disagree": 0}, "on_each_pair's_order": {"agree": 2, "disagree": 1}}, "PBE0-D3(BJ) against ωB97M-V": {"on_each_member's_sign": {"agree": 3, "disagree": 0}, "on_each_pair's_order": {"agree": 3, "disagree": 0}, "mean_difference": -0.167, "mean_absolute_difference_as_percent_of_the_mean_size": 9.9, "mean_absolute_difference_in_changes_between_members_as_percent_of_their_mean_size": 19.5}, "r²SCAN-D4 against ωB97M-V": {"on_each_member's_sign": {"agree": 3, "disagree": 0}, "on_each_pair's_order": {"agree": 2, "disagree": 1}, "mean_difference": 0.0333, "mean_absolute_difference_as_percent_of_the_mean_size": 27.9, "mean_absolute_difference_in_changes_between_members_as_percent_of_their_mean_size": 68.3}, "LC-ωPBE-D3(BJ) against ωB97M-V": {"on_each_member's_sign": {"agree": 3, "disagree": 0}, "on_each_pair's_order": {"agree": 3, "disagree": 0}, "mean_difference": 0.6, "mean_absolute_difference_as_percent_of_the_mean_size": 16.2, "mean_absolute_difference_in_changes_between_members_as_percent_of_their_mean_size": 14.6}, "CCSD(T) against ωB97M-V": {"on_each_member's_sign": {"agree": 2, "disagree": 0}, "on_each_pair's_order": {"agree": 1, "disagree": 0}, "mean_difference": 0.5, "mean_absolute_difference_as_percent_of_the_mean_size": 14.7, "mean_absolute_difference_in_changes_between_members_as_percent_of_their_mean_size": 73.7}}}, {"quantity": "the product's shortest bond from the centre to that ligand, in Å", "methods_and_checks": ["B3LYP-D4 in C-PCM water, with no outer waters. Each species' form was chosen by ωB97M-V, allowing for outer waters, and so needn't be its lowest without them, or in another method."], "members": [{"member": "q = 0", "note": "In [MoO₂(H₂PO₄)₂(H₂O)₂].", "B3LYP-D4": 1.963}, {"member": "q = −1", "note": "In [MoO₂(H₂PO₄)₂(OH)(H₂O)]⁻.", "B3LYP-D4": 2.01}, {"member": "q = −2", "note": "In [MoO₂(HPO₄)(H₂PO₄)(OH)(H₂O)]²⁻.", "B3LYP-D4": 1.953}]}]}